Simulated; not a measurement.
{"formula": "Na2S2O7", "space_group": "P-1", "property": "Bader charges", "method": {"name": "r²SCAN, with Bader's analysis of the density", "program": "our DFT code", "known_error": "In our tests on over 100 crystals, our DFT code's and VASP's mean charges of an element differed by 0.01 e in the median, and by about 0.3 e at most, in perchlorates, where our DFT code's match a calculation with all the electrons."}, "notes": ["Sites are numbered by element in the order of the structure's list, and are given only where an element's atoms differ by 0.05 e or more.", "A Bader charge is not an oxidation state: in a salt it's usually smaller, and in an alloy it also counts how the atoms share the space.", "Our own script averages the atoms' charges, and gives any maximum of the density on a bond between two like atoms of a non-metal or metalloid to those atoms.", "The remaining notes are on the crystal's structure and ground state.", "The gap in r²SCAN is typically 20 to 30% too narrow, by our tests."], "structure": {"cell": {"a": 6.751, "b": 6.818, "c": 6.861, "alpha": 83.57, "beta": 62.97, "gamma": 83.66}, "sites": [["Na", "2i", 0.1184, 0.1655, 0.255], ["Na", "2i", 0.2712, 0.3616, 0.6749], ["S", "2i", 0.2336, 0.6596, 0.2501], ["S", "2i", 0.3581, 0.8587, 0.8134], ["O", "2i", 0.0845, 0.8291, 0.35], ["O", "2i", 0.1161, 0.5101, 0.2172], ["O", "2i", 0.2061, 0.74, 0.7912], ["O", "2i", 0.2645, 0.0526, 0.8917], ["O", "2i", 0.3777, 0.5842, 0.3492], ["O", "2i", 0.4159, 0.739, 0.0096], ["O", "2i", 0.4183, 0.1437, 0.3639]], "relaxed_in": "r²SCAN", "starting_structure": "a measured one from the Crystallography Open Database"}, "values": {"mean_charges_e": {"Na": 0.91, "S": 3.99, "O": -1.4}, "charges_of_unlike_sites_e": {"O1": -1.43, "O2": -1.43, "O3": -1.41, "O4": -1.42, "O5": -1.42, "O6": -1.29, "O7": -1.41}, "mean_basin_volumes_Å3": {"Na": 8.7, "S": 3.7, "O": 16.3}}, "ground_state": {"method": "r²SCAN", "program": "our DFT code", "energy_above_hull_meV_per_atom": 0, "magnetic_order": "none"}, "run_times": {"this_property": ["Our DFT code, r²SCAN single point with Bader charges (22 atoms, 168 k-points): 21 s on 16 vCPUs (AMD EPYC)."]}}